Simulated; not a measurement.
{"formula": "CaTiPt2Al", "space_group": "I-4m2", "property": "relaxed structure and formation energy", "method": {"name": "r²SCAN", "program": "dft", "known_error": "On alloys and other crystals with few anions or none in our tests, it missed measured formation enthalpies by 0.05 eV per atom and volumes by 1.5% on average. Its competing phases and elements may have used any of our builds. Put on one zero, their energies agreed within 0.13 meV per atom in nine of ten, but about one magnetic run in fifty ended in another state."}, "notes": ["A learned potential took the relaxation's first steps, and DFT finished it. No distortion of lower symmetry was looked for, except any that an order of spins or orbitals brings, so the crystal may be unstable against one.", "The values with spin–orbit coupling rest on a further run, with no atom moved. All the others leave it out.", "The hull is built from a list of measured and predicted phases of these elements, in the same method. Most of those were relaxed by a learned potential and then loosely by DFT, which in a few left the potential's cell as it was.", "In our tests the cohesive energies of 22 transition metals missed by 0.4 eV per atom on average, and a compound carries its elements' errors in proportion.", "The states at the Fermi level are averaged over about 0.1 eV.", "Our list of phases has no other structure of this formula, so none was compared."], "values": {"formation_energy_eV_per_atom": -1.013, "energy_above_hull_meV_per_atom": 29, "cohesive_energy_eV_per_atom": 5.36, "band_gap_eV": 0.0, "states_at_fermi_level_per_eV_per_atom": 0.81, "unenhanced_sommerfeld_coefficient_mJ_per_K2_per_mol_of_atoms": 1.92, "density_g_per_cm3": 8.71, "volume_Å3_per_atom": 19.26, "magnetic_order": "none", "formation_energy_with_spin_orbit_eV_per_atom": -1.01, "band_gap_with_spin_orbit_eV": 0.0, "states_at_fermi_level_with_spin_orbit_per_eV_per_atom": 0.73, "dimensions_of_bonding": 3, "is_polar": false, "nearest_neighbours_Å": {"Pt–Al": 2.55, "Ti–Pt": 2.55, "Ca–Pt": 3.2}, "neighbours": {"Ca": "8 Pt at 3.20 Å, 4 Ti at 3.51 Å and 4 Al at 3.51 Å", "Ti": "4 Pt at 2.55 Å, 4 Al at 2.91 Å and 4 Ca at 3.51 Å [distorted cuboctahedron]", "Pt": "2 Ti at 2.55 Å, 2 Al at 2.55 Å, 1 Pt at 2.67 Å and 4 Ca at 3.20 Å", "Al": "4 Pt at 2.55 Å, 4 Ti at 2.91 Å and 4 Ca at 3.51 Å [distorted cuboctahedron]"}, "lowest_mixture_of_other_formulas": [{"formula": "Ca2Pt2Al", "space_group": "C2/c", "share_of_atoms": 0.5, "formation_energy_eV_per_atom": -1.086, "structure_is_from": "the Materials Project"}, {"formula": "TiPtAl", "space_group": "P-62c", "share_of_atoms": 0.3, "formation_energy_eV_per_atom": -0.994, "structure_is_by_analogy": true}, {"formula": "TiPt", "space_group": "P2_1/m", "share_of_atoms": 0.2, "formation_energy_eV_per_atom": -1.005, "structure_is_by_analogy": true}], "energy_above_that_mixture_meV_per_atom": 29}, "structure": {"cell": {"a": 4.12, "c": 11.347}, "sites": [["Ca", "2a", 0, 0, 0], ["Ti", "2c", 0, 0.5, 0.25], ["Pt", "4e", 0, 0, 0.3825], ["Al", "2d", 0, 0.5, 0.75]], "relaxed_in": "r²SCAN", "before_relaxation": {"source": "a calculated one from the Alexandria database", "space_group": "I-4m2", "cell": {"a": 4.131, "c": 11.462}, "sites": [["Ca", "2a", 0, 0, 0], ["Ti", "2c", 0, 0.5, 0.25], ["Pt", "4e", 0, 0, 0.3829], ["Al", "2d", 0, 0.5, 0.75]]}}, "notes_on_the_results": {"notes": ["The formation energy is relative to fcc Ca, ω-Ti (lower in r²SCAN than its usual form), fcc Pt and fcc Al.", "No lower state came from starting with parallel or opposed spins. The first, coarse run had moments, which died in the relaxation."]}, "run_times": {"relaxation_and_ground_state": ["The learned potential PET-MAD, first guess at the structure, which DFT may not use (5 atoms): 12 s on 4 vCPUs (Intel Xeon).", "r²SCAN single point, 14 runs: from 6 s (5 atoms, 400 k-points, light settings) to 21 s (10 atoms, 200 k-points, spin-polarised, light settings) on 4 vCPUs (AMD EPYC), summing to 2.6 min.", "r²SCAN single point, 2 runs (10 atoms, spin-polarised, light settings): 7 s (200 k-points) and 18 s (288 k-points) on 16 vCPUs (AMD EPYC).", "r²SCAN relaxation, 3 runs (5 atoms): from 17 s (400 k-points, spin-polarised, 5 steps) to 18 s (864 k-points, 4 steps) on 4 vCPUs (AMD EPYC), summing to 52 s.", "r²SCAN single point with band energies (5 atoms, 512 k-points, bands at 187 k-points): 17 s on 4 vCPUs (AMD EPYC).", "r²SCAN single point with density of states (5 atoms, 243 k-points, 1,944-point k-mesh for the density of states): 15 s on 4 vCPUs (AMD EPYC).", "r²SCAN+SOC single point with density of states (5 atoms, 243 k-points, 1,944-point k-mesh for the density of states): 10 s on 16 vCPUs (AMD EPYC).", "Together these used 26 vCPU-minutes."]}}